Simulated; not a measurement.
{"formula": "Cu4Au3In", "space_group": "Pmma", "property": "orbital make-up of the electronic states", "method": {"name": "r²SCAN, with Löwdin's projections of the states", "program": "our DFT code", "known_error": "In our tests on 61 crystals, our DFT code and VASP agreed within 0.05 eV on a centre and 1 point on a share nine times in ten, but another choice of orbitals often changes a share by 10 to 60% of itself, and typically moves a centre by 0.1 eV, or by 0.3 for an early metal's d and 0.7 for a metal's p."}, "notes": ["Our DFT code projects the states on free atoms' orbitals, made orthogonal by Löwdin's method, and our own script averages over energy, so counts and shares are approximate.", "A shell's centre is the mean energy of the middle 80% of its filled states, over all its element's atoms, and its marks are the means around their 10% and 90% points. Its count includes its share of the bonds, so a formally empty shell has one too.", "Energies are from the Fermi level, and states are counted down to −12 eV, or −17 for In 5s and In 5p. A shell may have gaps between its marks, so its centre is a mean and needn't be a level. Weight in a distant band can pull a mark far out, and the centre too.", "Densities of states are of both spins, and are converged to about 5%, except beside narrow peaks and in dips. Those at the Fermi level are averaged over about 0.1 eV, so beside a steep edge they take in its tail.", "These states are calculated without spin–orbit coupling, which would split Au 5d and In 5p."], "caution": "Some of these results are doubtful; see the notes after them.", "values": {"filled_shells": {"Cu 3d": {"electrons_per_atom": 9.8, "centre_eV": -2.79, "lower_mark_eV": -4.5, "upper_mark_eV": -2.0}, "Au 5d": {"electrons_per_atom": 9.7, "centre_eV": -4.96, "lower_mark_eV": -6.5, "upper_mark_eV": -2.5}, "In 5s": {"electrons_per_atom": 1.4, "centre_eV": -6.42, "lower_mark_eV": -9.3, "upper_mark_eV": -1.1}, "In 5p": {"electrons_per_atom": 2.7, "centre_eV": -3.99, "lower_mark_eV": -7.4, "upper_mark_eV": -0.6}}, "states_at_the_fermi_level_per_eV_per_atom": 0.28, "mean_states_per_eV_per_atom_in_ranges_from_the_fermi_level": {"−1.5 to 0 eV": 0.34, "−0.3 to 0 eV": 0.27, "0 to 0.3 eV": 0.28, "0 to 1.5 eV": 0.25}, "shares_at_the_fermi_level_percent": {"In 5p": 20, "Cu 3d": 17, "Au 5d": 11, "In 5s": 5, "the rest": 47}, "states_at_the_fermi_level_per_eV_per_atom_of_its_element": {"Cu 3d": 0.093, "Au 5d": 0.083, "In 5s": 0.11, "In 5p": 0.45}}, "structure": {"cell": {"a": 8.98, "b": 5.749, "c": 4.627}, "sites": [["Cu", "4g", 0, 0.2434, 0], ["Cu", "4k", 0.25, 0.2433, 0.3742], ["Au", "2c", 0, 0, 0.5], ["Au", "2e", 0.25, 0, 0.8883], ["Au", "2f", 0.25, 0.5, 0.8918], ["In", "2d", 0, 0.5, 0.5]], "relaxed_in": "r²SCAN", "starting_structure": "a calculated one from the Alexandria database"}, "ground_state": {"method": "r²SCAN", "program": "our DFT code", "energy_above_hull_meV_per_atom": 44, "magnetic_order": "none"}, "notes_on_the_results": {"notes": ["Within 1.5 eV of the Fermi level the density of states, per eV and atom and averaged over about 0.1 eV, is highest (0.44) at the lower end of that range. Within 1.5 eV of the Fermi level it is lowest (0.23) at +1.45 eV.", "The rest of the states lies in shells that aren't named, such as most elements' outer s, or in no orbital, as between the atoms. At the Fermi level it is so large that the named shells are a poor description. Most metals' empty p shells aren't projected on, so their neighbours' counts and shares take in part of that weight."]}, "run_times": {"this_property": ["Our DFT code, r²SCAN single point with density of states (16 atoms, 192 k-points, 1,344-point k-mesh for the density of states): 2.2 min on 16 vCPUs (Intel Xeon)."]}}